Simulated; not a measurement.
{"formula": "TlU2Se6", "space_group": "Immm", "property": "plasma frequency and Fermi velocity", "method": {"name": "r²SCAN+rVV10", "program": "The DFT code and BoltzTraP2 26.3.1", "known_error": "In our tests on 28 metals, its plasma frequencies missed the measured ones by 13% in the median and were mostly too high, most of all in the magnets Fe and FeSn, at 1.7 and 2.6 times the measured."}, "notes": ["BoltzTraP2 interpolated the bands from 9984 irreducible k-points. The sums over the Fermi surface are at 300 K, without spin–orbit coupling. The plasma frequency is Drude's, unscreened. All electrons are taken to have one mean free path λ, which isn't calculated. Correlations that make electrons heavier are left out.", "In reality an actinide's 5f bands are much changed by spin–orbit coupling and by correlation, which are left out, so these figures are only a rough guide wherever those bands reach the Fermi level.", "These are the figures of the magnetic order that is given, and can change much with that order.", "The remaining notes are on the crystal's structure and ground state.", "A partly filled 5f shell has several states in r²SCAN, and a calculation can end in one that is up to 0.1 eV per atom above the lowest, with another gap and another ranking of the magnetic orders.", "The ground state's moments on uranium are the spins alone, without the orbital moments that spin–orbit coupling brings. The real moments on uranium, and their order, may be quite different, or they may vanish.", "r²SCAN puts the filled 5f levels of uranium too high and the empty ones too low, which can close a gap.", "r²SCAN+rVV10 can give a metal moments that are too large, or that the real one lacks, and can choose the wrong order."], "caution": "Some of these results are doubtful; see the notes after them.", "values": {"plasma_frequency_eV": 3.55, "rms_fermi_velocity_1e5_m_per_s": 10.7, "resistivity_times_mean_free_path_1e-16_ohm_m2": 42.7, "lowest_plasma_frequency_eV": 0.05, "highest_plasma_frequency_eV": 6.15, "resistivity_times_mean_free_path_along_best_axis_1e-16_ohm_m2": 14.3, "resistivity_times_mean_free_path_along_worst_axis_1e-16_ohm_m2": null}, "structure": {"cell": {"a": 4.06, "b": 5.513, "c": 21.764}, "sites": [["Tl", "2a", 0, 0, 0], ["U", "4j", 0.5, 0, 0.3217], ["Se", "4i", 0, 0, 0.2278], ["Se", "8l", 0, 0.2459, 0.396]], "relaxed_in": "r²SCAN+rVV10", "starting_structure": "a calculated one from the Materials Project"}, "ground_state": {"method": "r²SCAN+rVV10", "program": "dft", "energy_above_hull_meV_per_atom": 0, "magnetic_order": "antiferromagnetic", "kind_of_order_is_decided_in_this_method": false}, "notes_on_the_results": {"notes": ["The plasma frequency is 6.15 eV along b, 0.23 along a and 0.05 along c, with a root mean square of 3.55. On their own k-mesh, these sums have 0.11 states per eV and atom at the Fermi level.", "The resistivity times λ is 14.3 × 10⁻¹⁶ Ω m² along b, 6700 along a and over 100000 along c, with a harmonic mean of 42.7. A product of over 999 isn't given as a value, since it is only rough, and the k-mesh's noise can make it far too low.", "A plasma frequency under 0.2 eV may be mostly the k-mesh's noise.", "Its free electrons move almost only along one direction. Such a metal often opens a gap by a Peierls distortion, which needs a larger cell or less symmetry than the relaxation allows.", "The remaining notes are on the crystal's structure and ground state.", "The magnetic order is undecided, since the lowest states are too close to rank with confidence.", "Spin–orbit coupling takes the ground state's density of states at the Fermi level from 0.14 to 0.21 per eV per atom."]}, "run_times": {"this_property": ["r²SCAN+rVV10 single point with band energies, 42 runs (18 atoms, 200 k-points, spin-polarised): from 2.0 min (bands at 44 k-points) to 10 min (bands at 284 k-points) on 16 vCPUs (AMD EPYC), summing to 4.3 h.", "BoltzTraP2, band interpolation and Boltzmann transport, 5 runs (18 atoms): from 5 s (18 bands, 44 irreducible k-points) to 16 s (20 bands, 1,392 irreducible k-points) on 4 vCPUs (Intel Xeon), summing to 43 s.", "BoltzTraP2, band interpolation and Boltzmann transport, 2 runs (18 atoms, 20 bands): 90 s (3,861 irreducible k-points) and 7.4 min (9,984 irreducible k-points) on 32 vCPUs.", "Together these used 73 vCPU-hours."]}}